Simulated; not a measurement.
{"formula": "SrPtNpO6", "space_group": "P-31c", "property": "electric field gradients and quadrupole couplings", "method": {"name": "r²SCAN", "program": "dft", "known_error": "In our tests on 74 crystals, none a known magnet or with a U, 83 quadrupole couplings lay typically 10% from the measured ones, but small ones can be far off, and in four salts with nearly degenerate d orbitals Fe's Mössbauer splittings were mostly 1.6 to 3 times too large."}, "notes": ["The gradients are for atoms at rest. Vzz is the tensor's principal value of largest size. A coupling is the size of eQVzz/h, for the isotope's tabulated quadrupole moment Q (Stone, IAEA, INDC(NDS)-0833, 2021).", "Spin–orbit coupling is left out, which can move the gradients at and beside Pt and Np. In our tests it moved some heavy elements' by next to nothing, and Bi's in Bi₂Se₃ by over half.", "The gradients are those of the magnetic state, whose order, uneven filling of the orbitals or slight distortion can give a site a gradient or an asymmetry that the structure's symmetry forbids. Where it makes a site's atoms differ, the largest is given. An NQR line leaves out the hyperfine field of that order, which would split it.", "The remaining notes are on the crystal's structure and ground state.", "A partly filled 5f shell has several states in r²SCAN, and a calculation can end in one that is up to 0.1 eV per atom above the lowest, with another gap and another ranking of the magnetic orders.", "The ground state's moments on neptunium are the spins alone, without the orbital moments that spin–orbit coupling brings. The real moments on neptunium, and their order, may be quite different, or they may vanish.", "r²SCAN puts the filled 5f levels of neptunium too high and the empty ones too low, so the real gap may be much wider than r²SCAN's, as it was by 1.5 to 2 eV in our tests of three dioxides.", "With spin–orbit coupling a gap in r²SCAN is usually too narrow, so it needn't be nearer the real one than the gap without.", "r²SCAN can choose the wrong magnetic order, or give one to a crystal that really has none."], "caution": "The crystal's structure or ground state is in some doubt; see the notes after the results.", "values": {"sites": {"Sr": {"Vzz_1e21_V_per_m2": -6.55, "asymmetry": 0.0, "isotope": "87Sr", "quadrupole_coupling_size_MHz": 48.3, "highest_NQR_line_MHz": 8.05}, "Pt": {"Vzz_1e21_V_per_m2": null}, "Np": {"Vzz_1e21_V_per_m2": null}, "O": {"Vzz_1e21_V_per_m2": 10.8, "asymmetry": 0.42, "Vzz_axis": "towards a neighbouring Pt", "isotope": "17O", "quadrupole_coupling_size_MHz": 6.7, "highest_NQR_line_MHz": 1.95}}}, "structure": {"cell": {"a": 5.31, "c": 11.087}, "sites": [["Sr", "2b", 0, 0, 0], ["Pt", "2c", "1/3", "2/3", 0.25], ["Np", "2d", "2/3", "1/3", 0.25], ["O", "12i", 0.0086, 0.3626, 0.1478]], "relaxed_in": "r²SCAN", "starting_structure": "a calculated one from the Alexandria database"}, "ground_state": {"method": "r²SCAN", "program": "dft", "energy_above_hull_meV_per_atom": 53, "magnetic_order": "ferromagnetic", "kind_of_order_is_decided_in_this_method": false}, "notes_on_the_results": {"notes": ["In 10²¹ V/m², Vzz comes out as −5.67 (asymmetry 0.00) at Pt. That isn't given as a value, since it's what is left of large parts that cancel, on which our codes have disagreed.", "In 10²¹ V/m², Vzz comes out as +25.0 (asymmetry 0.00) at Np. That isn't given as a value, since the f shell may be partly filled, and this calculation can't be relied on for which of its orbitals are filled.", "By Löwdin's projections, O's p orbital along the axis of Vzz holds 1.44 electrons, and the two across it 1.66 each on average. These counts move charge from anions to cations, so they compare only between sites with like neighbours, and to about 0.03 electron. In our tests such counts followed large changes of a gradient, but not always those of about 10%.", "The remaining notes are on the crystal's structure and ground state.", "The magnetic order is undecided, since the lowest states are too close to rank with confidence."]}, "run_times": {"this_property": ["r²SCAN single point with electric field gradients (18 atoms, 196 k-points, spin-polarised): 42 s on 16 vCPUs (AMD EPYC).", "r²SCAN single point (18 atoms, 196 k-points, spin-polarised): 32 s on 16 vCPUs (Intel Xeon).", "Together these used 20 vCPU-minutes."]}}